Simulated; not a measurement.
{"formula": "Ba(AsF6)2", "space_group": "P1", "property": "quasiparticle band gap", "method": {"name": "G₀W₀ from r²SCAN, without phonons or spin–orbit coupling, but for the values that name the coupling", "program": "dft", "known_error": "In our tests on 11 crystals to which it gave over 7 eV, G₀W₀ from r²SCAN missed the measured band gap by 0.45 eV on average and by up to 0.9, and was too wide in all five oxides and too narrow in three of four fluorides."}, "notes": ["For the gap with spin–orbit coupling, each band edge is moved as the coupling moves it in r²SCAN.", "Excitons absorb light below this gap: in our calculations on halides by 0.1 eV in a network with a narrow gap, as in PbI₂, and by 0.5 to 2.3 eV where the gap is wide or the complexes are separate, as in NaCl, LiF and Cs₂TiBr₆.", "The DFT code gives the quasiparticle levels, and our own scripts extrapolate them in plane waves and k-points and interpolate them onto a denser mesh of k-points.", "Coordinates of k are in the reciprocal axes of the conventional cell."], "structure": {"cell": {"a": 4.907, "b": 5.307, "c": 9.556, "alpha": 76.6, "beta": 74.54, "gamma": 62.52}, "sites": [["Ba", "1a", 0, 0, 0], ["As", "1a", 0.4859, 0.5433, 0.2646], ["As", "1a", 0.9002, 0.6747, 0.7371], ["F", "1a", 0.0508, 0.512, 0.9065], ["F", "1a", 0.1001, 0.8836, 0.7138], ["F", "1a", 0.0845, 0.7476, 0.2861], ["F", "1a", 0.2105, 0.407, 0.652], ["F", "1a", 0.4546, 0.4612, 0.0965], ["F", "1a", 0.4509, 0.2412, 0.3538], ["F", "1a", 0.5191, 0.8523, 0.1496], ["F", "1a", 0.5228, 0.6446, 0.4104], ["F", "1a", 0.5892, 0.9331, 0.8489], ["F", "1a", 0.6913, 0.4653, 0.7942], ["F", "1a", 0.7356, 0.8453, 0.5885], ["F", "1a", 0.8889, 0.3548, 0.2093]], "relaxed_in": "r²SCAN+rVV10", "starting_structure": "a guess, made by putting other elements into another crystal's structure, and relaxing or resizing it with learned potentials"}, "values": {"band_gap_eV": 11.04, "gap_type": "indirect, but nearly direct", "valence_top_at": "zone-boundary point k = (0, 0.5, 0.5)", "conduction_bottom_at": "Γ", "least_direct_gap_eV": 11.1, "least_direct_gap_at": "Γ", "numerical_error_eV": 0.11, "quasiparticle_weight_at_valence_top": 0.81, "quasiparticle_weight_at_conduction_bottom": 0.87, "gap_between_the_same_states_in_r²SCAN_eV": 6.45, "gap_between_the_same_states_with_bare_exchange_eV": 19.0, "band_gap_with_spin_orbit_eV": 11.04, "least_direct_gap_with_spin_orbit_eV": 11.1}, "ground_state": {"method": "r²SCAN+rVV10", "program": "dft", "energy_above_hull_meV_per_atom": 0, "band_gap_eV": 6.42, "magnetic_order": "none"}, "notes_on_the_results": {"notes": ["G₀W₀ starts from r²SCAN without rVV10, whose gap on this structure is 6.45 eV.", "On 32 k-points, with the screening and the empty bands cut off at 100 eV, G₀W₀'s gap is an unconverged 10.78 eV. Extrapolating the mesh, from 16 and 32 points, changes that by 0.00 eV. Extrapolating the basis, by runs with harder PAW files and cutoffs of up to 260 eV on a coarser mesh, and by a remainder that is fitted to higher cutoffs in small cells, changes it by +0.26 eV. The numerical error is about ±0.11 eV, mostly from the basis.", "Leaving out phonons usually makes so wide a gap wider than the real one, but G₀W₀ itself can fall short here, and the two errors then partly cancel: against measured gaps with the phonons' narrowing removed, G₀W₀ from r²SCAN was 0.3 eV too narrow in MgO and 0.9 in LiF.", "Spin–orbit coupling changes r²SCAN's gap by under 0.02 eV."]}, "run_times": {"this_property": ["G₀W₀@r²SCAN quasiparticle energies with their ground state, 4 runs (15 atoms): from 32 s (4 k-points, 541 bands, 100 eV screening cutoff) to 2.2 min (4 k-points, 1,078 bands, 165 eV screening cutoff) on 4 vCPUs (Intel Xeon), summing to 5.8 min.", "G₀W₀@r²SCAN quasiparticle energies with their ground state, 2 runs (15 atoms): 64 s (32 k-points, 541 bands, 100 eV screening cutoff) and 71 s (4 k-points, 2,071 bands, 260 eV screening cutoff) on 16 vCPUs (Intel Xeon).", "r²SCAN+rVV10 single point with band energies (15 atoms, 60 k-points, bands at 13 k-points): 20 s on 16 vCPUs (Intel Xeon).", "r²SCAN+rVV10 single point with band energies (15 atoms, 60 k-points, bands at 1 k-point): 29 s on 4 vCPUs (Intel Xeon).", "r²SCAN single point (15 atoms, 60 k-points): 22 s on 4 vCPUs (AMD EPYC).", "r²SCAN single point (15 atoms, 192 k-points): 12 s on 16 vCPUs (AMD EPYC).", "r²SCAN single point with band energies, 2 runs (15 atoms, 60 k-points): 9 s (bands at 52 k-points) and 17 s (bands at 176 k-points) on 16 vCPUs (AMD EPYC).", "r²SCAN+SOC single point with band energies (15 atoms, 60 k-points, with a search for the band edges over many further k-points): 58 s on 16 vCPUs (Intel Xeon).", "r²SCAN single point with band energies (15 atoms, 60 k-points, bands at 1 k-point): 19 s on 4 vCPUs (Intel Xeon).", "Together these used 95 vCPU-minutes."]}}